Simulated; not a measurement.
{"formula": "NdPdAs", "space_group": "P6_3/mmc", "property": "optical response and colour of a metal", "method": {"name": "r²SCAN", "program": "our DFT code", "known_error": "In our tests on 21 metals, its reflectance near 633 nm missed the measured one by 4 percentage points in the median, but by 19 to 28 in copper, TiN and AuAl₂, and in an earlier test by 38 in VN."}, "notes": ["The spectrum is that of independent particles, without local fields or spin–orbit coupling. The free electrons' damping isn't calculated, but taken as 0.1 eV. The transitions between bands are smeared by 0.1 eV, and their lifetimes, which would smooth peaks and dips, are left out.", "A reflectance is a flat surface's at normal incidence, and the colour is that of its mirror reflection in daylight. They and ε are means over polarisations. The film is free-standing and has that mean ε, and the sunlight is AM1.5G. The sphere is far smaller than the wavelength, and a value for a range is a mean over photon energy. The dip is the lowest clear local minimum from 390 to 750 nm, and its place is only rough.", "The 4f electrons of Nd are held in the core, so every transition from or to them is missing.", "The lowest plasmon is taken as the first energy at which ε₁ rises through zero with an ε₂ under 2, or under 5 if that zero is sharp. The strongest peak of energy loss can lie far higher. Over 8 eV ε₁ often grazes zero, so the plasmon can be many eV wide, and another zero could have counted. Its energy hasn't been tested against measurement.", "The remaining notes are on the crystal's structure and ground state.", "Nd is calculated as trivalent, with its 4f electrons held in the core, so their moment and levels are left out. Its PAW file is pslibrary's, regenerated with an added f projector that was set by agreement with VASP."], "structure": {"cell": {"a": 4.353, "c": 7.852}, "sites": [["Nd", "2a", 0, 0, 0], ["Pd", "2c", "1/3", "2/3", 0.25], ["As", "2d", "1/3", "2/3", 0.75]], "relaxed_in": "r²SCAN", "starting_structure": "a calculated one from the Materials Project"}, "values": {"unscreened_plasma_energy_of_free_electrons_eV": 1.99, "least_unscreened_plasma_energy_over_polarisations_eV": 1.27, "polarisation_of_plasmon_and_onset": "across c", "lowest_plasmon_eV": 13.66, "interband_onset_eV": null, "reflectance_percent": {"450 nm": 36, "550 nm": 48, "633 nm": 51, "650 nm": 50}, "permittivity_at_633_nm": {"ε1": 7.3, "ε2": 21}, "dip_in_reflectance": {"wavelength_nm": 420, "reflectance_percent": 35}, "interband_ε2": {"0.5 eV": 8.2, "0.75 eV": 2.7, "1 eV": 2.4, "1.25 eV": 10, "1.5 eV": 31, "2 eV": 21, "3 eV": 9.7, "5 eV": 8.4}, "colour_CIELAB": {"L*": 75, "a*": 0, "b*": 12, "C*": 12}, "sunlight_absorbed_by_an_opaque_piece_percent": 53, "daylight_through_a_10_nm_film_percent": 28, "width_of_hyperbolic_range_eV": 0.0, "absorption_of_a_small_sphere_in_water_um2_per_um3": {"400 to 700 nm": 14, "700 to 1350 nm": 2.6}, "mean_interband_ε2_from_800_to_2500_nm": 10}, "ground_state": {"method": "r²SCAN", "program": "our DFT code", "energy_above_hull_meV_per_atom": 0, "magnetic_order_without_4f_moments": "none"}, "notes_on_the_results": {"notes": ["The free electrons' plasma energy is 1.99 eV (2.3 across c and 1.3 along c). The plasmon is given for light polarised across c, where the crystal conducts best. That polarisation's ε₁ first rises through zero at 0.62 eV, but with an ε₂ of 7.6 that is too damped to count as a plasmon. The lowest zero that is sharp, or has little loss, is the plasmon at 13.66 eV.", "Up to 8 eV, the mean ε₂ of the transitions between bands has local peaks of 32 at 1.5 eV, 14 at 3.4 eV and 8.9 at 6.9 eV. For light polarised across c, the ε₂ of the transitions between bands is already over 1 at 0.3 eV, the lowest energy that is looked at, so no onset is given. A clear window, in which it stays under 1 just above the plasmon, is looked for only where the plasmon lies under 5 eV.", "At 633 nm, depending on the polarisation, it reflects 52% across c and 49% along c, a contrast of 3 points.", "Between 0.5 and 5 eV, a small sphere of it in water absorbs with its most prominent peak at 2.64 eV, where its cross-section for each volume is 20 μm² per μm³ and ε is 2.4 + 10i for the polarisation that absorbs most. By 5 eV that cross-section has risen further, to 52. The sphere's plasmon needs ε₁ near −3.5 and a small ε₂.", "From 3.44 eV to 4.94 eV, ε₁ is negative for one polarisation and positive for another, and that is the widest of several such stretches. But to count as hyperbolic it has to be larger in size than ε₂ in both, and no such range is 0.05 eV wide. Within that stretch it comes nearest at 4.22 eV, where ε is 2.0 + 10i across c and −1.6 + 8.3i along c."]}, "run_times": {"this_property": ["Our DFT code, r²SCAN single point with independent-particle optics (6 atoms, 600 k-points, 58 empty bands): 13 min on 4 vCPUs (AMD EPYC)."]}}